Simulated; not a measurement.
{"formula": "La2Fe4Sb5", "space_group": "Cm", "property": "relaxed structure and formation energy", "method": {"name": "r²SCAN", "program": "dft", "known_error": "On magnetic metals in our tests, it missed measured formation enthalpies by 0.08 eV per atom and volumes by 2% on average. Its competing phases and elements may have used any of our builds. Put on one zero, their energies agreed within 0.13 meV per atom in nine of ten, but about one magnetic run in fifty ended in another state."}, "notes": ["A learned potential took the relaxation's first steps, and DFT finished it. No distortion of lower symmetry was looked for, except any that an order of spins or orbitals brings, so the crystal may be unstable against one.", "The values with spin–orbit coupling rest on a further run, with no atom moved and the spins started along c. All the others leave it out.", "The hull is built from a list of measured and predicted phases of these elements, in the same method. Most of those were relaxed by a learned potential and then loosely by DFT, which in a few left the potential's cell as it was.", "In our tests the cohesive energies of 22 transition metals missed by 0.4 eV per atom on average, and a compound carries its elements' errors in proportion.", "The states at the Fermi level are averaged over about 0.1 eV.", "A label such as La1 counts that element's sites, in the structure's order.", "The formation energy is relative to double hcp La, ferromagnetic bcc Fe and rhombohedral Sb.", "Our list of phases has no other structure of this formula, so none was compared.", "r²SCAN puts the magnetic metals Cr, Fe and Co too low in energy beside many of their compounds, so one that has been made can seem unstable, most of all where that element is among its competing phases. In our tests, the formation energies of CoSb, Co₂P, Zr₂Co, HfCo₂, FeGe, FeSi and Cr₃Si lay about 0.1 to 0.2 eV per atom above measured ones, but those of Pt's alloys with Cr or Fe (CrPt₃, FePt, FePt₃ and Fe₃Pt) lay about as far below.", "r²SCAN can give a metal moments that are too large, or that the real one lacks, and can choose the wrong order."], "values": {"formation_energy_eV_per_atom": -0.473, "energy_above_hull_meV_per_atom": 97, "cohesive_energy_eV_per_atom": 4.04, "band_gap_eV": 0.0, "states_at_fermi_level_per_eV_per_atom": 0.45, "unenhanced_sommerfeld_coefficient_mJ_per_K2_per_mol_of_atoms": 1.07, "density_g_per_cm3": 7.19, "volume_Å3_per_atom": 23.32, "magnetic_order": "antiferromagnetic", "kind_of_order_is_decided_in_this_method": true, "net_moment_μB_per_formula_unit": 0.0, "formation_energy_with_spin_orbit_eV_per_atom": -0.473, "band_gap_with_spin_orbit_eV": 0.0, "states_at_fermi_level_with_spin_orbit_per_eV_per_atom": 0.46, "dimensions_of_bonding": 3, "is_polar": true, "nearest_neighbours_Å": {"Fe–Fe": 2.38, "Fe–Sb": 2.54, "Sb–Sb": 3.11, "La–Sb": 3.32}, "neighbours": {"La1": "8 Sb at 3.32 to 3.38 Å and 4 Fe (1 at 3.45, 2 at 3.62 and 1 at 3.63 Å)", "La2": "9 Sb (8 at 3.32 to 3.40 and 1 at 3.84 Å) and 2 Fe at 3.43 Å", "Fe1": "6 Fe (2 at 2.60, 2 at 2.96 and 2 at 3.27 Å), 4 Sb (1 at 2.63, 1 at 2.66 and 2 at 2.71 Å) and 2 La at 3.45 and 3.63 Å", "Fe2": "7 Fe (1 at 2.38 and 6 at 2.67 to 3.27 Å), 4 Sb (2 at 2.66, 1 at 2.68 and 1 at 2.73 Å) and 2 La at 3.62 Å", "Fe3": "6 Fe at 2.38 to 2.67 Å and 6 Sb at 2.82 to 3.16 Å", "Fe4": "3 Fe (1 at 2.52, 1 at 2.64 and 1 at 2.67 Å), 4 Sb (2 at 2.54, 1 at 2.60 and 1 at 2.61 Å) and 2 La at 3.43 Å", "Sb1": "10 Fe (6 at 2.54 to 2.66 and 4 at 3.07 to 3.16 Å) and 1 La at 3.84 Å [1 more La at 4.30 Å]", "Sb2 and Sb5": "4 Sb at 3.11 Å and 4 La at 3.36 to 3.40 Å", "Sb3": "5 Fe at 2.68 to 2.90 Å and 4 La (2 at 3.32 and 2 at 3.38 Å)", "Sb4": "3 Fe (1 at 2.60, 1 at 2.61 and 1 at 2.82 Å) and 4 La at 3.32 Å"}, "lowest_mixture_of_other_formulas": [{"formula": "La2Sb5", "space_group": "P2_1/m", "share_of_atoms": 0.636, "formation_energy_eV_per_atom": -0.896, "structure_is_by_analogy": true}, {"formula": "Fe", "share_of_atoms": 0.364}], "energy_above_that_mixture_meV_per_atom": 97}, "structure": {"cell": {"a": 26.904, "b": 4.445, "c": 4.344, "beta": 99.09}, "sites": [["La", "2a", 0, 0, 0], ["La", "2a", 0.3063, 0, 0.3091], ["Fe", "2a", 0.105, 0, 0.6371], ["Fe", "2a", 0.6074, 0, 0.0883], ["Fe", "2a", 0.6558, 0, 0.6752], ["Fe", "2a", 0.7081, 0, 0.2095], ["Sb", "2a", 0.1619, 0, 0.1962], ["Sb", "2a", 0.4043, 0, 0.9043], ["Sb", "2a", 0.5469, 0, 0.5357], ["Sb", "2a", 0.7621, 0, 0.7649], ["Sb", "2a", 0.9032, 0, 0.4024]], "relaxed_in": "r²SCAN", "before_relaxation": {"source": "a calculated one from the Alexandria database", "space_group": "Imm2", "cell": {"a": 4.311, "b": 4.389, "c": 26.296}, "sites": [["La", "2a", 0, 0, 0], ["La", "2a", 0, 0, 0.301], ["Fe", "2a", 0, 0, 0.65], ["Fe", "2b", 0, 0.5, 0.0967], ["Fe", "2b", 0, 0.5, 0.1979], ["Fe", "2b", 0, 0.5, 0.6992], ["Sb", "2a", 0, 0, 0.1415], ["Sb", "2a", 0, 0, 0.544], ["Sb", "2a", 0, 0, 0.7565], ["Sb", "2b", 0, 0.5, 0.3994], ["Sb", "2b", 0, 0.5, 0.9013]]}}, "notes_on_the_results": {"notes": ["The crystal's relaxation began in space group Imm2 with 11 atoms in the primitive cell, and didn't keep that symmetry."]}, "run_times": {"relaxation_and_ground_state": ["The learned potential PET-OMat, first guess at the structure, which DFT may not use (11 atoms): 10 s on 4 vCPUs (Intel Xeon).", "r²SCAN single point, 2 runs (11 atoms): 40 s (200 k-points, light settings) and 51 s (49 k-points, spin-polarised) on 4 vCPUs (Intel Xeon).", "r²SCAN single point, 37 runs (spin-polarised): from 14 s (11 atoms, 200 k-points, light settings) to 3.0 min (22 atoms, 168 k-points) on 16 vCPUs, summing to 28 min.", "r²SCAN relaxation, 7 runs (spin-polarised): from 48 s (11 atoms, 144 k-points, 7 steps) to 6.1 min (22 atoms, 168 k-points, 7 steps) on 16 vCPUs, summing to 18 min.", "r²SCAN single point, 2 runs (spin-polarised, light settings): 23 s (11 atoms, 200 k-points) and 42 s (22 atoms, 100 k-points) on 16 vCPUs (AMD EPYC).", "r²SCAN single point with band energies (22 atoms, 196 k-points, bands at 138 k-points, spin-polarised): 4.2 min on 16 vCPUs (AMD EPYC).", "r²SCAN single point with density of states (22 atoms, 48 k-points, 384-point k-mesh for the density of states, spin-polarised): 96 s on 16 vCPUs (Intel Xeon).", "r²SCAN+SOC single point with density of states (22 atoms, 48 k-points, 384-point k-mesh for the density of states): 4.6 min on 16 vCPUs (Intel Xeon).", "Together these used 16 vCPU-hours."]}}